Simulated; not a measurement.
{"formula": "Nb5Al2C3", "space_group": "R-3m", "property": "plasma frequency and Fermi velocity", "method": {"name": "r²SCAN", "program": "The DFT code and BoltzTraP2 26.3.1", "known_error": "In our tests on 28 metals, its plasma frequencies missed the measured ones by 13% in the median and were mostly too high, most of all in the magnets Fe and FeSn, at 1.7 and 2.6 times the measured."}, "notes": ["BoltzTraP2 interpolated the bands from 3136 irreducible k-points. The sums over the Fermi surface are at 300 K, without spin–orbit coupling. The plasma frequency is Drude's, unscreened. All electrons are taken to have one mean free path λ, which isn't calculated. Correlations that make electrons heavier are left out."], "values": {"plasma_frequency_eV": 3.3, "rms_fermi_velocity_1e5_m_per_s": 4.43, "resistivity_times_mean_free_path_1e-16_ohm_m2": 22.8, "lowest_plasma_frequency_eV": 1.27, "highest_plasma_frequency_eV": 3.94, "resistivity_times_mean_free_path_along_best_axis_1e-16_ohm_m2": 16.2, "resistivity_times_mean_free_path_along_worst_axis_1e-16_ohm_m2": 118}, "structure": {"cell": {"a": 3.11, "c": 49.724}, "sites": [["Nb", "3a", 0, 0, 0], ["Nb", "6c", 0, 0, 0.1917], ["Nb", "6c", 0, 0, 0.2817], ["Al", "6c", 0, 0, 0.0966], ["C", "3b", 0, 0, 0.5], ["C", "6c", 0, 0, 0.3599]], "relaxed_in": "r²SCAN", "starting_structure": "a calculated one, made by putting other elements into a structure from the Materials Project or the Crystallography Open Database and relaxing it with the learned potential PET-OMat"}, "ground_state": {"method": "r²SCAN", "program": "dft", "energy_above_hull_meV_per_atom": 0, "magnetic_order": "none"}, "notes_on_the_results": {"notes": ["The plasma frequency is 3.94 eV in the ab plane and 1.27 along c, with a root mean square of 3.30.", "The resistivity times λ is 16.2 × 10⁻¹⁶ Ω m² in the ab plane and 118 along c, with a harmonic mean of 22.8."]}, "run_times": {"this_property": ["r²SCAN single point with band energies (10 atoms, 338 k-points, bands at 65 k-points): 11 s on 4 vCPUs (AMD EPYC).", "r²SCAN single point with band energies, 9 runs (10 atoms, 338 k-points): from 6 s (bands at 169 k-points) to 29 s (bands at 1,568 k-points) on 16 vCPUs (AMD EPYC), summing to 2.2 min.", "BoltzTraP2, band interpolation and Boltzmann transport, 5 runs (10 atoms, 4 bands): from 5 s (65 irreducible k-points) to 66 s (3,136 irreducible k-points) on 4 vCPUs (Intel Xeon), summing to 92 s.", "Together these used 42 vCPU-minutes."]}}